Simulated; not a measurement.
{"formula": "BaCrS3", "space_group": "Pnma", "property": "magnetic ground state among collinear orders", "method": {"name": "r²SCAN", "program": "dft", "known_error": "On metals of V to Ni other than oxides and halides in our tests, it told rightly whether a magnet has a net moment or is an antiferromagnet in 82 of 96, made strong magnets' net moments 14% too large on average, and gave moments to 13 of 22 that have no magnetic order. Its competing phases and elements may have used any of our builds. Put on one zero, their energies agreed within 0.13 meV per atom in nine of ten, but about one magnetic run in fifty ended in another state."}, "notes": ["The moments are spins alone, and a site's is that within a sphere whose radius is about 0.4 of its atom's shortest bond.", "A label such as S1 counts that element's sites, in the structure's order.", "Plain r²SCAN's moments in the antiferromagnetic metals that we tested were about right where the measured ones are large, but 1 to 2 μB too high where those are about 2 μB or less. Plain r²SCAN also gives moments, small or large, to many metals that have no magnetic order.", "Without a U, r²SCAN can turn an insulating sulfide or selenide with moments into a metal, as r²SCAN did GaV₄S₈ in our tests, though most such metals had no gap in HSE06 either."], "caution": "Some of these results are doubtful; see the notes after them.", "values": {"magnetic_order": "antiferromagnetic", "kind_of_order_is_decided_in_this_method": true, "net_moment_μB_per_formula_unit": 0.0, "site_moments_μB": {"Cr": [2.2, -2.2], "S1": [0.1, -0.1], "S2": [0.04, -0.04]}, "list_of_orders": [{"order": "the ground state's order (spins opposed in all of the Cr–Cr pairs at 2.91 Å, none at 5.78 Å and none at 6.34 Å)", "energy_meV_per_magnetic_atom": -13.6}, {"order": "parallel spins", "energy_meV_per_magnetic_atom": 0}, {"order": "spins opposed in half of the Cr–Cr pairs at 2.91 Å, all at 5.78 Å and none at 6.34 Å", "energy_meV_per_magnetic_atom": 4.3}, {"order": "spins opposed in half of the Cr–Cr pairs at 2.91 Å, none at 5.78 Å and half at 6.34 Å", "energy_meV_per_magnetic_atom": 32}]}, "structure": {"cell": {"a": 5.743, "b": 6.818, "c": 11.295}, "sites": [["Ba", "4c", 0.2485, 0.25, 0.0865], ["Cr", "4c", 0.0466, 0.25, 0.7326], ["S", "4c", 0.2968, 0.25, 0.582], ["S", "8d", 0.2152, 0.5105, 0.3326]], "relaxed_in": "r²SCAN", "starting_structure": "a calculated one from the Open Quantum Materials Database"}, "ground_state": {"method": "r²SCAN", "program": "dft", "energy_above_hull_meV_per_atom": 86}, "notes_on_the_results": {"notes": ["By their coarse meshes of k-points, the list's energies can be several meV off.", "Spins are opposed in all of the Cr–Cr pairs at 2.90 Å. The spins form alternating (100) layers, 2.9 Å apart.", "This is the lowest state found from 11 collinear starts. The list's distances and energies, per Cr, are from rougher runs with fewer k-points, on the structure relaxed from parallel spins. With the two compared states relaxed and with the full k-points, this state lies 19.5 meV per Cr below parallel spins. The list leaves out further states, from +34 up."]}}